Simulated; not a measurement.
{"formula": "TiC", "space_group": "Fm-3m", "property": "barrier to an atom's migration", "of": {"atom": "C", "mechanism": "interstitial", "path": "the easiest"}, "method": {"name": "r²SCAN in a supercell, on paths from nudged elastic bands in the learned potential PET-MAD", "program": "The DFT code, with UPET 0.3.1 and ASE 3.30 for the paths"}, "notes": ["The barrier is the least energy, above the lowest form of one isolated interstitial, at which the hops that were found join into an endless path. The energy to make the interstitial, its binding to other defects, and zero-point motion are left out.", "The supercell has 54 atoms and repeats every 9.2 Å, with the crystal's lattice held. The interstitial is neutral, since the crystal is a metal.", "The potential's own values and the hops' lengths come from structures that the learned potential PET-MAD relaxed and DFT didn't. The potential was trained on r²SCAN.", "Fixed settings of the search for hops, unless a run says otherwise: BFGS relaxes the defect's forms to 0.015 eV/Å or for 150 steps, whichever comes first. A band starts with 5 to 9 images between its ends, and has springs of 1 eV/Å² and the improved tangent. FIRE moves it to 0.3 eV/Å or for 25 steps, and then, with its top image climbing and looser limits for the others, to 0.04 eV/Å or for 80 steps. A band that passes a resting place is split there. A top image that hasn't settled is then moved on its own, by BFGS. A hop is given up if its ends relax to other places, if over 0.12 eV/Å is left on its top image, or if an atom jumps over 2.2 Å between images. In a larger cell BFGS relaxes each form and saddle to 0.01 eV/Å or for 110 steps, with a saddle kept from moving along its band. Any band still running 120 minutes into the search is stopped, and so is any relaxation at 180 minutes.", "Fixed settings of DFT's correction of a hop: it takes up to 10 quasi-Newton steps, which start from the potential's force constants and move no atom over 0.2 Å. They end once the next is predicted to change the energy by under 0.02 eV, or 0.06 after the last that is allowed, and that change is added. A saddle whose first forces reach 0.15 eV/Å (rms) is also tested by a step off it."], "caution": "Some of these results are doubtful; see the notes after them.", "structure": {"cell": {"a": 4.328}, "sites": [["Ti", "4a", 0, 0, 0], ["C", "4b", 0.5, 0.5, 0.5]], "relaxed_in": "r²SCAN", "starting_structure": "a measured one from the Crystallography Open Database"}, "values": {"barrier_eV": 0.34, "path_crosses_the_crystal": "in all three directions", "hops_calculated_in_DFT": [{"between": "two like interstitial sites", "length_Å": 1.82, "saddle_above_the_lowest_form_eV": 0.34}], "neighbours_of_the_moving_atom": {"at_the_limiting_saddle": "2 Ti at 1.90 Å and 2 C at 1.38 Å", "nearest_other_atom_there": "Ti at 2.67 Å", "nearest_Ti_there_had_they_not_moved": "1.51 to 1.55 Å"}, "by_the_learned_potential_alone": {"barrier_without_size_correction_eV": 0.63, "energies_along_the_limiting_hop_without_size_correction_eV": [0.0, 0.34, 0.61, 0.1, 0.01, 0.33, 0.63, 0.35, 0.03, 0.34, 0.6, 0.0, 0.02], "limiting_hop_bows_by_Å": 2.2}}, "ground_state": {"method": "r²SCAN", "program": "dft", "energy_above_hull_meV_per_atom": 0, "magnetic_order": "none"}, "notes_on_the_results": {"notes": ["As the potential relaxes it in this supercell, without DFT, the interstitial is at (0.20, 0.30, 0.30), with 4 Ti at 1.92 to 2.16 Å and 3 C at 1.55 Å.", "As the potential relaxes it, the path of the 0.34 eV hop bows 2.2 Å, so there may be other ways between its ends, which weren't followed. As the potential relaxes it, the interstitial has equivalent places 0.7 Å apart, which the search counts as one. No saddle was sought for the step between them, so if the path needs that step, the barrier may be higher.", "The barrier isn't corrected for the strain between the defect and its periodic copies, which is often worth 0.1 eV. The potential's correction, from a cell of 324 atoms (15.9 Å), wasn't applied, since the potential is too far from r²SCAN here.", "In the potential, and before any correction for the cell's size, the limiting hop has a resting place on the way, 0.61 eV below the saddle.", "On the potential's interstitial and saddle, r²SCAN found forces of 0.19 eV/Å (rms). Relaxing them in r²SCAN moved atoms by up to 0.04 Å. That took 1 step for the interstitial and 1 step for the saddle.", "In the supercell the potential has 0.63 eV for the saddle that limits its own easiest path, and on the same structures, with no atom moved, a second potential, PET-OMat, has 0.65 eV.", "The search follows a limited number of forms and hops, and can miss a lower path. Of 3 candidate hops, 1 was followed to a saddle."]}, "run_times": {"this_property": ["The learned potential PET-MAD, relaxations and nudged elastic bands for an interstitial's hops (55 atoms, at least 1 path, minima and saddles relaxed again with 325 atoms): 2.6 min on 16 vCPUs (Intel Xeon).", "The learned potential PET-MAD, finite-difference Hessian to precondition DFT's steps, 2 runs (55 atoms): 44 to 48 s each on 4 vCPUs (AMD EPYC).", "r²SCAN single point, 5 runs (55 atoms, 5×5×5 k-mesh): 24 s to 4.2 min each on 16 vCPUs, summing to 6.0 min.", "Together these used 2.4 vCPU-hours."]}}